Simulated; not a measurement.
{"what": "The least recoil energy that knocks WF₅ off a surface, as in sputtering and in the ion step of plasma atomic layer etching", "surface": "bare W(110), then modified (added F: 24 in the cell, or 28.3 per nm²)", "kick": "It's given to the group WF₅, led by its W, along the outward normal. All its atoms get the same velocity, whereas a real collision usually hits one. Of a recoil of the W alone, only 66% would be the motion of the group as a whole, so its threshold could be quite different.", "series": "Other records change the material, its ending, the modifier, its coverage, the kicked atoms or the angle.", "method": "Born–Oppenheimer molecular dynamics in plane-wave PAW DFT, with r²SCAN in VASP, a cutoff of 400 eV and no dipole correction. It has a shifted 2×2 mesh, Gaussian smearing of 0.2 eV, whose free energy it follows, and the PAW files F and W.", "search": "The kicked atoms are given one common velocity, and the rest start still, at 0 K. Velocity Verlet moves them on VASP's forces, with no thermostat and a time step that keeps each move under about 0.1 Å. As bonds stretch, the electrons are solved again from spin-polarised starts, and a lower state is taken. A trial near the threshold then goes back to about where that state became the lower. The energy that it still gains is added to the outward motion of the kicked atoms and their ligands. A trial ends once the leading atom has turned back, or has come clear, with whatever it carries, by 2.5 Å more than the covalent radii's sum and at least 4 Å, or by 0.8 Å less once it's over the whole slab and pulled by under 0.2 eV/Å. One that does neither in 1.6 ps or 700 steps, or that nears the slab's next image, counts as not leaving. One that is clear counts as leaving if it has energy to spare. That is its kinetic energy along the normal, less the binding that remains and the numerical drift of the total energy, of which a hot molecule, or one with atoms that weren't kicked, is charged only its rise's share. The binding comes from the slab and the fragment calculated apart, each neutral and as it stands. Kicks are tried until one that takes it off and one that doesn't lie within 6%. That assumes that a stronger kick never does less, which can fail where the atom runs into others or can take them with it.", "limits": "This is one site and one direction, and counts only the first flight. What leaves is taken to be neutral, and the electrons stay in their lowest state that was found. Their total spin is free to change, which a real flight may be too quick for, and would then cost more. There are no vibrations, which would spread the threshold, and no spin–orbit coupling, which would lower it for a heavy open-shell atom. It isn't the ion energy at which sputtering begins, since an ion passes on only part of its energy, and that has to be turned outwards.", "check_against_measurements": "Three thresholds in r²SCAN were checked against electron-beam damage. A threshold's largest part is the energy to free an atom, which was checked by 24 elements' cohesive energies, without zero-point or spin–orbit terms. In r²SCAN those are a mean of 0.36 eV (6%) off, and the differences between elements 0.51 eV (25%), of which 94% have the right sign. The three thresholds meet the marks that were set beforehand, but those differences miss theirs, of 20%, so a comparison between elemental solids is rough. W's own cohesive energy is 8.06 eV, 9.4% under the measured one (Kittel, 2005). Its bonds to other elements weren't checked.", "slab": "W₆₀F₂₄, over 85 Å². The slab was cut from the bulk crystal, with 5 atomic layers. The lowest 2 are held at the bulk's places. The modified layer is the lowest, in r²SCAN+rVV10 in our DFT code, of those that learned potentials proposed after 18,652 trial structures. A plasma leaves a layer that is less ordered, and often thicker. Its lattice is r²SCAN+rVV10's, from our DFT code. Its free atoms were relaxed in r²SCAN in VASP, to a largest force of 0.03 eV/Å.", "threshold_in_r²SCAN": {"no_threshold": "The search was stopped unfinished, for want of computing time. A kick of 0.6402 eV took the W off, as WF₆. The threshold may be much lower."}, "the_kicked_atoms": {"about": "In r²SCAN, before the kick. Bonds are judged by distance, up to 1.25 times the covalent radii's sum, but none is counted between a compound's cations, and only one for an H on a non-metal. Bader's charges scatter by about 0.1 e between like atoms.", "kicked_mass_Da": 278.8, "depth_of_the_W_under_the_highest_atom_Å": 1.81, "bonds_to_the_rest_Å": {"W–F": [1.93]}, "bonds_within_the_group_Å": {"W–F": [1.84, 1.84, 1.84, 1.85, 1.85]}, "Bader_charges_e": {"the_kicked_W": 3.03, "the_whole_group": 0.47, "mean_of_the_atoms_that_hold_it": {"F": -0.63}}}, "frozen_removal_energy": {"about": "The energy to take the kicked atoms far away with every atom frozen, theirs and the slab's, as single points on the r²SCAN structure. The slab and the free atoms are each neutral, and each the lowest that a few starting spins led to. The other methods start from r²SCAN's electronic states, and only rVV10 has long-range dispersion. Nothing relaxes, so it's more than a desorption energy.", "eV": {"r²SCAN": 3.31, "r²SCAN+rVV10": 3.73, "PBEsol": 3.22, "RPBE": 2.42}, "the_methods": "agree that it costs energy", "spread_eV": 1.31, "spread_%_of_r²SCAN's": 39.7, "moments_in_r²SCAN_μB": {"free WF₅": 1, "the slab that is left": 0.0}}, "trials_in_r²SCAN": [{"kick_eV": 0.6402, "outcome": "WF₆ leaves", "after_fs": 806, "steps_calculated": 248, "highest_rise_of_the_group's_centre_Å": 4.26, "kinetic_energy_along_the_normal_eV": 0.37, "binding_that_remains_eV": 0.01, "spare_eV": 0.36, "drift_of_the_total_energy_%_of_the_kick": -1.3}, {"kick_eV": 1.067, "outcome": "WF₆ leaves", "after_fs": 613, "steps_calculated": 189, "highest_rise_of_the_group's_centre_Å": 4.39, "kinetic_energy_along_the_normal_eV": 0.72, "binding_that_remains_eV": 0.0, "spare_eV": 0.73, "drift_of_the_total_energy_%_of_the_kick": -1.8}, {"kick_eV": 1.778, "outcome": "WF₆ leaves", "after_fs": 482, "steps_calculated": 149, "highest_rise_of_the_group's_centre_Å": 4.2, "drift_of_the_total_energy_%_of_the_kick": -33.2}, {"kick_eV": 2.964, "outcome": "WF₆ leaves", "after_fs": 322, "steps_calculated": 100, "highest_rise_of_the_group's_centre_Å": 4.01, "kinetic_energy_along_the_normal_eV": 2.26, "binding_that_remains_eV": -0.01, "spare_eV": 2.28, "drift_of_the_total_energy_%_of_the_kick": -0.8}, {"kick_eV": 4.94, "outcome": "WF₆ leaves", "after_fs": 230, "steps_calculated": 77, "highest_rise_of_the_group's_centre_Å": 3.78, "kinetic_energy_along_the_normal_eV": 4.01, "binding_that_remains_eV": 0.0, "spare_eV": 3.98, "drift_of_the_total_energy_%_of_the_kick": 1.2}], "the_slowest_flight_that_left": {"about": "In r²SCAN, after the kick of 0.6402 eV. The rise, the kinetic energy and the pull are along the normal, for the centre of mass of the kicked atoms with any ligands that hung on them, less any that have broken away. Their moment is that within the PAW spheres, which hold only part of it.", "columns": ["fs", "rise_Å", "kinetic_energy_eV", "the_cell's_potential_energy_eV", "pull_back_eV_per_Å", "moment_μB"], "rows": [[86.5, 0.51, 0.4, 0.11, 1.08, 0.0], [178.03, 1.01, 0.48, 0.1, 1.08, 0.0], [266.3, 1.5, 0.5, 0.09, -0.35, 0.0], [361.1, 2.02, 0.44, 0.06, -0.36, 0.0], [455.9, 2.51, 0.4, 0.04, -0.21, 0.0], [553.97, 3.01, 0.37, 0.07, 0.41, 0.0], [652.04, 3.5, 0.35, 0.09, 0.68, 0.0], [753.38, 4.0, 0.33, 0.09, 0.92, 0.0]], "as_WF₆_comes_clear": {"angle_from_the_normal_deg": 2, "kinetic_energy_of_its_sideways_motion_eV": 0.0, "kinetic_energy_of_its_rotation_and_vibration_eV": 0.05, "kinetic_energy_of_the_slab_eV": 0.11, "largest_move_of_an_atom_of_the_slab_Å": 1.61}}, "tests_of_the_method": {"The frozen removal energy in r²SCAN on a shifted 4×4 mesh": {"eV": 3.29, "difference_eV": -0.02, "difference_%": -0.8}}, "structure": {"about": "In Å, with atoms counted from 0.", "cell": [[10.485, 0.0, 0.0], [-3.813, 8.088, 0.0], [0.0, 0.0, 28.8]], "symbols": ["W", "W", "W", "W", "W", "W", "W", "W", "W", "W", "W", "W", "W", "W", "W", "W", "W", "W", "W", "W", "W", "W", "W", "W", "W", "W", "W", "W", "W", "W", "W", "W", "W", "W", "W", "W", "W", "W", "W", "W", "W", "W", "F", "F", "F", "F", "F", "F", "F", "F", "F", "F", "W", "W", "W", "W", "W", "W", "W", "W", "W", "W", "W", "W", "W", "W", "W", "W", "W", "W", "F", "F", "F", "F", "F", "F", "F", "F", "F", "F", "F", "F", "F", "F"], "positions": [[-0.477, 4.718, 2.0], [0.0, 7.414, 2.0], [1.43, 0.674, 2.0], [1.906, 3.37, 2.0], [2.383, 6.066, 2.0], [4.289, 2.022, 2.0], [4.766, 4.718, 2.0], [5.242, 7.414, 2.0], [6.672, 0.674, 2.0], [7.149, 3.37, 2.0], [-2.86, 6.066, 2.0], [-0.953, 2.022, 2.0], [0.953, 5.392, 4.235], [5.242, 0.0, 4.235], [2.86, 1.348, 4.235], [3.336, 4.044, 4.235], [3.813, 6.74, 4.235], [5.719, 2.696, 4.235], [6.196, 5.392, 4.235], [0.0, 0.0, 4.235], [8.102, 1.348, 4.235], [-1.906, 4.044, 4.235], [-1.43, 6.74, 4.235], [0.477, 2.696, 4.235], [2.393, 6.062, 6.468], [6.668, 0.666, 6.467], [4.284, 2.023, 6.444], [4.763, 4.718, 6.451], [5.238, 7.418, 6.479], [7.15, 3.364, 6.477], [3.804, 6.715, 8.728], [8.117, 1.345, 8.692], [5.723, 2.7, 8.68], [6.181, 5.39, 8.686], [-0.004, 0.002, 8.688], [-1.902, 4.021, 8.713], [5.788, 9.983, 10.805], [4.195, 1.91, 14.979], [7.009, 3.316, 10.961], [-2.88, 6.065, 10.77], [1.493, 0.684, 10.838], [-0.469, 4.714, 10.878], [8.488, 10.037, 12.506], [1.264, -0.716, 12.314], [-2.149, 4.684, 12.275], [3.249, 0.382, 14.594], [4.865, 8.475, 11.742], [2.648, 2.919, 14.973], [0.651, 4.057, 12.522], [4.363, 2.196, 13.076], [5.155, 3.459, 15.225], [0.489, 6.253, 11.835], [7.635, 6.062, 6.468], [11.91, 0.666, 6.467], [9.526, 2.023, 6.444], [10.006, 4.718, 6.451], [10.481, 7.418, 6.479], [12.392, 3.364, 6.477], [9.046, 6.715, 8.728], [13.359, 1.345, 8.692], [10.966, 2.7, 8.68], [11.423, 5.39, 8.686], [5.239, 0.002, 8.688], [3.34, 4.021, 8.713], [11.031, 9.983, 10.805], [9.437, 1.909, 14.979], [12.251, 3.316, 10.961], [2.362, 6.065, 10.77], [6.735, 0.684, 10.838], [4.774, 4.714, 10.878], [13.73, 10.037, 12.506], [6.507, -0.716, 12.314], [8.491, 0.381, 14.593], [10.107, 8.475, 11.742], [11.008, 0.94, 14.94], [7.89, 2.919, 14.972], [5.894, 4.057, 12.522], [9.606, 2.196, 13.076], [10.397, 3.459, 15.224], [5.732, 6.253, 11.835], [9.278, 1.627, 16.785], [4.035, 1.626, 16.786], [3.094, 4.684, 12.275], [5.766, 0.94, 14.94]], "held_atoms": [0, 1, 2, 3, 4, 5, 6, 7, 8, 9, 10, 11, 12, 13, 14, 15, 16, 17, 18, 19, 20, 21, 22, 23], "kicked_atoms": [37, 45, 47, 50, 81, 83], "direction_of_the_kick": [0, 0, 1], "moves_of_over_0.2_Å_by_the_end_of_the_trial_at_0.6402_eV": {"W 37": [0.18, 0.02, 4.25], "F 42": [0.82, -0.08, -0.32], "F 43": [0.33, 0.02, -0.04], "F 45": [1.34, -0.23, 4.2], "F 47": [-0.1, -1.18, 4.29], "F 49": [-0.04, 0.14, 4.31], "F 50": [-0.99, 0.26, 4.41], "F 71": [0.28, -0.11, -0.02], "F 72": [-0.1, 0.2, 0.17], "F 73": [1.43, 0.44, 0.59], "F 75": [0.33, 0.29, -0.02], "F 78": [0.4, -0.16, 0.0], "F 81": [0.39, -0.12, 4.23], "F 83": [0.44, 1.22, 4.31]}}, "run_times": ["r²SCAN relaxation in VASP (84 atoms): 3,976 s on 32 vCPUs (Intel Xeon).", "single point in VASP (r²SCAN), 9 runs (77 to 84 atoms): 424 to 3,450 s each on 32 vCPUs (AMD EPYC, Intel Xeon).", "single points of a free atom or molecule in VASP, in several spin states (r²SCAN), 6 runs (6 to 7 atoms): 315 to 498 s each on 16 vCPUs (AMD EPYC, Intel Xeon).", "a leg of a r²SCAN trajectory in VASP, 29 runs (84 atoms): 1,496 to 11,208 s each on 32 vCPUs (AMD EPYC, Intel Xeon).", "single points in VASP (r²SCAN, r²SCAN+rVV10, PBEsol, RPBE), 2 runs (78 to 84 atoms): 563 to 659 s each on 32 vCPUs (AMD EPYC).", "single points of a free atom or molecule in VASP, in several spin states (r²SCAN, r²SCAN+rVV10, PBEsol, RPBE) (6 atoms): 554 s on 16 vCPUs (AMD EPYC).", "r²SCAN single point in VASP, with Bader's charges by critic2 (84 atoms): 528 s on 32 vCPUs (AMD EPYC)."]}